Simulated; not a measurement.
{"formula": "Li2CoGeO4", "space_group": "Pc", "property": "band gap", "method": {"name": "HSE06, without phonons or spin–orbit coupling", "program": "dft", "known_error": "In our tests on 44 magnetic insulators of 3d metals, HSE06 missed the measured gap, mostly an edge of absorption, by 0.7 eV on average, and was usually too wide."}, "notes": ["Whether the gap is direct is judged in the zone of the magnetic cell, which is twice as large as the crystal's primitive cell and folds its bands.", "Excitations within a partly filled d shell can absorb light far below this gap.", "The remaining notes are on the crystal's structure and ground state.", "r²SCAN+U can choose the wrong magnetic order, or give one to a crystal that really has none."], "values": {"band_gap_eV": 4.01, "gap_type": "indirect, but nearly direct", "least_direct_gap_eV": 4.04, "sizes_of_the_largest_moments_within_atomic_spheres_μB": {"Co": 2.51}}, "structure": {"cell": {"a": 5.021, "b": 5.459, "c": 8.085, "beta": 128.3}, "sites": [["Li", "2a", 0, 0.1626, 0], ["Li", "2a", 0.2507, 0.3273, 0.7513], ["Co", "2a", 0.7443, 0.3348, 0.2457], ["Ge", "2a", 0.4938, 0.1676, 0.5002], ["O", "2a", 0.1429, 0.1746, 0.5005], ["O", "2a", 0.3739, 0.3229, 0.2716], ["O", "2a", 0.6068, 0.1371, -0.001], ["O", "2a", 0.8371, 0.3187, 0.7288]], "relaxed_in": "r²SCAN+U (U = 2.3 eV on Co)", "starting_structure": "a calculated one from the Alexandria database"}, "ground_state": {"method": "r²SCAN+U", "program": "dft", "energy_above_hull_meV_per_atom": 0, "band_gap_eV": 3.13, "magnetic_order": "antiferromagnetic"}, "run_times": {"this_property": ["HSE06 single point with band energies (32 atoms, 18 k-points, bands at 6 k-points, spin-polarised): 44 s on 16 vCPUs (AMD EPYC)."]}}